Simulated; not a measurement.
{"material": "amorphous Hf₈₄Zr₁₆ oxide", "family": "amorphous high-κ oxides", "design": {"base": "Hf", "second": "Zr", "second_percent": 16, "third": null, "third_percent": 0, "fourth": null, "fourth_percent": 0, "nitrogen": 0}, "nominal_atomic_percent": {"Hf": 28.0, "O": 66.67, "Zr": 5.33}, "method": "One cell of this glass, which learned potentials quenched from the melt and DFT then relaxed. One cell's values scatter about the glass's. Springs kept the hot anions from pairing. So fast a quench leaves more disorder than a real glass has, and the composition may really crystallise or unmix. VASP then calculated the cells in r²SCAN+rVV10 at one k-point, without spin. A learned potential proposes how the ions follow a strain or a field, and directions in which it slides are pinned. That can leave one cell's modulus a fifth too high. The moduli are Voigt's averages, an upper bound. Neighbours are counted within 1.32 times the cation's usual distance to its three nearest anions, and their means are over the cations. The mean bond length averages each kind of bond's median. The formation energy is from the elements' crystals and molecules, with no correction. The electrons' responses are plain r²SCAN's. The spectrum is of independent electrons on a finer mesh, with the empty bands raised by HSE06's shift. Tauc's line is fitted where α is 30,000 to 200,000 per cm, and no gap is given where it ends well below the cells' lowest transitions. The index is at 633 nm, from ε∞ in a finite field, with that spectrum's dispersion.", "check_against_measurements": {"summary": "Against measurements on dense films and bulk glasses of oxides and oxynitrides, this method's mean error, and its root-mean-square error in a change, were: density 1% low and 5% (45 cases); Young's modulus 18% low and 21% (29 cases); index 1% high and 3% (34 cases); dielectric constant κ 3% low and 37% (76 cases); Tauc gap 13% low and 23% (31 cases, and 1 with no value). Over amorphous materials of all sorts, they were 1% high and 2% for 50 bond lengths, and 1% high and 13% for 53 coordination numbers. No formation energy or thermal conductivity was compared.", "properties": {"density": {"bar": "met", "least_change_taken_as_resolved": "12%"}, "Young's modulus": {"bar": "missed, with an error in a change of 21% (23% among films), against a bar of 11% and 64% for predicting no change", "least_change_taken_as_resolved": "26%"}, "refractive index": {"bar": "missed, with an error in a change of 4.1% among films, against a bar of 3.5% and 19% for predicting no change", "least_change_taken_as_resolved": "7%"}, "dielectric constant κ": {"bar": "missed, with an error in a change of 37% (45% among films), against a bar of 15% and 90% for predicting no change", "least_change_taken_as_resolved": "57%"}, "Tauc gap": {"bar": "missed, with an error in a change of 23%, against a bar of 9% and 39% for predicting no change", "least_change_taken_as_resolved": "26%"}, "mean bond length": {"bar": "missed, with an error in a change of 2.7% among films, against a bar of 2% and 22% for predicting no change", "least_change_taken_as_resolved": "4%"}, "mean coordination number": {"bar": "missed, with an error in a change of 13% (15% among films), against a bar of 10% and 69% for predicting no change", "least_change_taken_as_resolved": "17%"}}}, "atoms_in_the_cell": {"Hf": 28, "O": 68, "Zr": 6}, "density_g_per_cm3": 8.586, "youngs_modulus_gpa": 154.633, "mean_coordination": 6.412, "mean_bond_length_angstrom": 2.096, "formation_energy_ev_per_atom": -3.714, "bulk_modulus_gpa": 141.97, "shear_modulus_gpa": 58.641, "failures": [], "structure_from_the_learned_potential": {"cubic_cell_side_angstrom": 10.935, "positions_angstrom": {"Hf": [[9.632, 4.341, 3.437], [2.649, 6.801, 8.636], [8.477, 6.852, 1.009], [7.29, 8.399, 4.385], [6.838, 0.423, 3.245], [0.095, 7.695, 3.596], [1.419, 2.0, 7.348], [8.403, 2.808, 0.998], [5.544, 5.755, 9.814], [2.681, 9.414, 2.74], [10.08, 4.866, 9.119], [7.429, 5.64, 6.602], [2.408, 3.486, 10.544], [7.206, 8.466, 9.237], [5.046, 3.481, 1.656], [4.055, 6.939, 5.294], [6.238, 3.051, 4.874], [9.682, 10.082, 1.173], [9.646, 10.839, 4.519], [9.84, 7.813, 6.606], [2.136, 9.7, 6.004], [1.64, 10.462, 10.347], [4.147, 3.895, 7.46], [5.874, 0.289, 6.606], [2.449, 5.518, 2.93], [9.137, 2.592, 6.283], [7.348, 2.599, 8.829], [4.209, 9.389, 8.636]], "O": [[6.09, 0.085, 1.388], [6.917, 6.579, 8.355], [5.712, 4.631, 6.034], [10.52, 3.749, 5.191], [1.504, 1.663, 0.275], [6.783, 2.585, 2.574], [5.956, 1.048, 8.612], [3.512, 5.114, 9.605], [8.857, 1.308, 8.286], [10.311, 0.858, 6.251], [8.85, 8.973, 8.094], [1.871, 3.057, 3.398], [3.092, 4.399, 1.355], [10.873, 3.311, 7.6], [6.643, 7.192, 10.886], [4.121, 2.244, 0.421], [4.183, 6.319, 3.39], [8.456, 1.548, 4.391], [0.692, 4.33, 10.318], [10.622, 0.36, 2.892], [5.848, 9.51, 3.364], [8.391, 10.094, 2.912], [9.36, 6.323, 10.255], [1.21, 10.052, 1.342], [8.203, 9.016, 0.194], [0.312, 9.31, 6.988], [0.162, 5.64, 3.184], [5.983, 7.345, 5.549], [3.553, 0.008, 9.813], [8.401, 6.832, 5.345], [6.115, 9.428, 7.76], [5.747, 9.624, 10.211], [3.941, 10.536, 6.926], [1.999, 0.828, 5.762], [5.41, 1.043, 4.532], [7.333, 10.302, 5.372], [3.664, 5.801, 7.094], [0.331, 6.94, 5.515], [3.028, 8.173, 7.118], [9.523, 6.053, 7.441], [8.315, 3.993, 7.628], [2.764, 0.586, 3.11], [1.007, 5.803, 8.079], [1.0, 9.453, 4.252], [6.709, 2.329, 10.791], [2.227, 8.686, 9.522], [9.471, 8.82, 4.783], [3.38, 8.776, 4.628], [7.097, 2.055, 6.541], [2.335, 3.451, 6.183], [9.919, 8.019, 1.948], [1.841, 7.482, 2.599], [8.907, 0.942, 0.841], [2.815, 2.73, 8.642], [10.505, 10.173, 10.183], [5.822, 4.886, 0.631], [8.027, 4.121, 4.919], [4.555, 3.448, 3.674], [5.782, 4.017, 8.698], [2.361, 5.626, 4.918], [7.2, 7.539, 2.532], [4.006, 8.908, 1.39], [1.064, 0.448, 8.549], [8.502, 4.957, 1.852], [10.185, 2.922, 2.207], [4.586, 2.323, 6.276], [8.84, 3.509, 10.107], [4.549, 7.453, 9.26]], "Zr": [[1.079, 1.609, 2.225], [5.337, 0.776, 10.565], [3.235, 2.051, 4.574], [5.969, 8.881, 1.375], [0.88, 5.019, 6.168], [10.071, 10.654, 8.241]]}}, "structure_relaxed_by_dft": {"cubic_cell_side_angstrom": 10.866, "positions_angstrom": {"Hf": [[9.555, 4.322, 3.442], [2.628, 6.764, 8.639], [8.422, 6.809, 0.973], [7.291, 8.35, 4.318], [6.823, 0.44, 3.195], [0.115, 7.654, 3.578], [1.359, 1.972, 7.273], [8.336, 2.829, 1.001], [5.511, 5.707, 9.73], [2.699, 9.349, 2.728], [10.005, 4.827, 9.037], [7.357, 5.618, 6.471], [2.372, 3.461, 10.477], [7.154, 8.385, 9.157], [5.01, 3.46, 1.621], [4.062, 6.86, 5.29], [6.181, 3.033, 4.821], [9.618, 10.008, 1.191], [9.577, 10.781, 4.553], [9.791, 7.755, 6.554], [2.128, 9.617, 5.958], [1.622, 10.401, 10.305], [4.076, 3.856, 7.404], [5.847, 0.289, 6.549], [2.462, 5.456, 2.943], [9.059, 2.595, 6.27], [7.27, 2.587, 8.777], [4.183, 9.34, 8.563]], "O": [[6.034, 0.089, 1.38], [6.892, 6.508, 8.273], [5.623, 4.623, 5.961], [10.45, 3.706, 5.167], [1.453, 1.645, 0.264], [6.745, 2.594, 2.578], [5.892, 1.026, 8.546], [3.482, 5.083, 9.585], [8.774, 1.294, 8.225], [10.284, 0.899, 6.239], [8.803, 8.879, 8.038], [1.841, 3.057, 3.37], [3.1, 4.393, 1.331], [10.758, 3.298, 7.576], [6.586, 7.147, 10.808], [4.055, 2.222, 0.414], [4.207, 6.257, 3.381], [8.411, 1.574, 4.371], [0.65, 4.318, 10.29], [10.525, 0.351, 2.908], [5.81, 9.447, 3.349], [8.332, 9.981, 2.922], [9.248, 6.334, 10.096], [1.183, 9.995, 1.37], [8.127, 8.959, 0.207], [0.292, 9.286, 6.934], [0.179, 5.599, 3.248], [6.02, 7.267, 5.534], [3.509, 0.01, 9.742], [8.429, 6.746, 5.206], [6.091, 9.36, 7.674], [5.719, 9.576, 10.119], [3.917, 10.475, 6.858], [1.978, 0.805, 5.71], [5.393, 1.021, 4.493], [7.363, 10.254, 5.342], [3.659, 5.781, 7.102], [0.449, 6.99, 5.518], [3.007, 8.123, 7.093], [9.555, 5.923, 7.258], [8.216, 3.991, 7.593], [2.764, 0.578, 3.077], [1.014, 5.741, 8.063], [1.018, 9.411, 4.204], [6.636, 2.316, 10.749], [2.191, 8.626, 9.481], [9.444, 8.758, 4.754], [3.39, 8.693, 4.601], [7.027, 2.062, 6.497], [2.295, 3.432, 6.148], [9.873, 7.949, 1.915], [1.856, 7.421, 2.585], [8.802, 0.935, 0.919], [2.757, 2.709, 8.586], [10.421, 10.106, 10.142], [5.865, 4.83, 0.604], [7.954, 4.117, 4.897], [4.501, 3.428, 3.63], [5.705, 3.961, 8.636], [2.381, 5.595, 4.926], [7.156, 7.467, 2.498], [3.963, 8.857, 1.314], [1.054, 0.445, 8.513], [8.474, 4.927, 1.823], [10.116, 2.903, 2.21], [4.544, 2.297, 6.218], [8.772, 3.476, 10.032], [4.545, 7.417, 9.194]], "Zr": [[1.036, 1.592, 2.215], [5.278, 0.765, 10.492], [3.205, 2.027, 4.529], [5.93, 8.818, 1.346], [0.831, 5.018, 6.145], [9.999, 10.578, 8.206]]}}, "run_times": ["melt and quench on the learned potential PET-MAD-S 1.6 (with VASP's single points, to correct its pressure), 6 runs (99 to 102 atoms): 6,706 to 7,341 s each on 4 vCPUs (AMD EPYC).", "r²SCAN+rVV10 relaxation in VASP, 6 runs (99 to 102 atoms): 318 to 1,533 s each on 16 vCPUs (AMD EPYC).", "r²SCAN response to a field in VASP, 4 runs (99 to 102 atoms): 930 to 1,986 s each on 16 vCPUs (AMD EPYC, Intel Xeon).", "r²SCAN+rVV10 force constants in VASP, 4 runs (99 to 102 atoms): 448 to 720 s each on 16 vCPUs (AMD EPYC).", "r²SCAN+rVV10 elastic constants in VASP, 6 runs (99 to 102 atoms): 886 to 2,136 s each on 16 vCPUs (AMD EPYC, Intel Xeon).", "HSE06 levels in VASP, 4 runs (99 to 102 atoms): 185 to 259 s each on 16 vCPUs (AMD EPYC).", "r²SCAN optical spectrum in VASP, 4 runs (99 to 102 atoms): 508 to 580 s each on 16 vCPUs (AMD EPYC, Intel Xeon)."]}